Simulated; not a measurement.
{"formula": "K2SiO2(OH)2·5H2O", "space_group": "P2_1", "property": "band gap", "method": {"name": "HSE06, without phonons or spin–orbit coupling, but for the values that name the coupling", "program": "dft"}, "notes": ["Coordinates of k are in the reciprocal axes of the conventional cell."], "values": {"band_gap_eV": 6.5, "gap_type": "indirect", "valence_top_at": "zone-boundary point k = (0.5, 0, 0)", "conduction_bottom_at": "Γ", "least_direct_gap_eV": 6.64, "least_direct_gap_at": "Γ", "band_gap_with_spin_orbit_eV": 6.5}, "structure": {"cell": {"a": 6.567, "b": 5.892, "c": 11.804, "beta": 96.86}, "sites": [["K", "2a", 0.061, 0, 0.1393], ["K", "2a", 0.3988, 0.8875, 0.3973], ["H", "2a", 0.0754, 0.4928, 0.6175], ["H", "2a", 0.0748, 0.7383, 0.6731], ["H", "2a", 0.044, 0.5243, 0.2415], ["H", "2a", 0.122, 0.1994, 0.5129], ["H", "2a", 0.1893, 0.1371, 0.6449], ["H", "2a", 0.2622, 0.5316, 0.1894], ["H", "2a", 0.3129, 0.677, 0.0149], ["H", "2a", 0.3303, 0.2926, 1.0001], ["H", "2a", 0.4071, 0.8695, 0.6705], ["H", "2a", 0.4236, 0.4113, 0.852], ["H", "2a", 0.3635, 0.4078, 0.3421], ["H", "2a", 0.4733, 0.1477, 0.1627], ["Si", "2a", 0.3201, 0.9682, 0.8836], ["O", "2a", 0.014, 0.1238, 0.37], ["O", "2a", 0.1942, 0.2546, 0.5853], ["O", "2a", 0.205, 0.9414, 0.756], ["O", "2a", 0.2211, 0.7778, 0.9663], ["O", "2a", 0.1853, 0.5864, 0.2514], ["O", "2a", 0.2564, 0.2222, 0.9284], ["O", "2a", 0.434, 0.4353, 0.1029], ["O", "2a", 0.5105, 0.8435, 0.6181], ["O", "2a", 0.4759, -0.0105, 0.1883]], "relaxed_in": "r²SCAN+rVV10", "starting_structure": "a guess, made by putting other elements into another crystal's structure, and relaxing or resizing it with learned potentials"}, "ground_state": {"method": "r²SCAN+rVV10", "program": "dft", "energy_above_hull_meV_per_atom": 0, "band_gap_eV": 5.28, "magnetic_order": "none"}, "notes_on_the_results": {"notes": ["Spin–orbit coupling doesn't change the gap in r²SCAN on this structure, and so is taken not to change HSE06's."], "on_the_method": {"known_error": "In our tests on 19 crystals other than halides to which it gave over 6 eV, HSE06 missed the measured gap, mostly an edge of absorption, by 0.65 eV on average, and was usually too narrow."}}, "run_times": {"this_property": ["HSE06 single point with band energies (48 atoms, 12 k-points, bands at 6 k-points): 23 s on 16 vCPUs (AMD EPYC).", "r²SCAN single point, 2 runs (48 atoms): 11 s (24 k-points) and 26 s (100 k-points) on 16 vCPUs (Intel Xeon).", "r²SCAN single point with band energies, 2 runs (48 atoms, 24 k-points): 29 s (bands at 77 k-points) and 45 s (bands at 25 k-points) on 16 vCPUs.", "r²SCAN+SOC single point with band energies (48 atoms, 24 k-points, with a search for the band edges over many further k-points): 1.7 min on 16 vCPUs (AMD EPYC).", "Together these used 63 vCPU-minutes.", "Of these, the runs added for a study of the band edges with spin–orbit coupling (methods run: r²SCAN, r²SCAN+SOC) used 57 vCPU-minutes.", "A calculation may also rest on runs that weren't added for it."]}}